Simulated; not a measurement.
{"formula": "Fe3Co", "space_group": "P4/nmm", "property": "plasma frequency and Fermi velocity", "method": {"name": "r²SCAN", "program": "The DFT code and BoltzTraP2 26.3.1", "known_error": "In our tests on 28 metals, its plasma frequencies missed the measured ones by 13% in the median and were mostly too high, most of all in the magnets Fe and FeSn, at 1.7 and 2.6 times the measured."}, "notes": ["BoltzTraP2 interpolated the bands from 3570 irreducible k-points. The sums over the Fermi surface are at 300 K, without spin–orbit coupling. The plasma frequency is Drude's, unscreened. All electrons are taken to have one mean free path λ, which isn't calculated. Correlations that make electrons heavier are left out.", "These are the figures of the magnetic order that is given, and can change much with that order.", "The remaining notes are on the crystal's structure and ground state.", "r²SCAN puts the magnetic metals Cr, Fe and Co too low in energy beside many of their compounds, so one that has been made can seem unstable, most of all where that element is among its competing phases.", "r²SCAN can give a metal moments that are too large, or that the real one lacks, and can choose the wrong order."], "caution": "The crystal's structure or ground state is in some doubt; see the notes after the results.", "values": {"plasma_frequency_eV": 6.21, "rms_fermi_velocity_1e5_m_per_s": 6.26, "resistivity_times_mean_free_path_1e-16_ohm_m2": 10.3, "lowest_plasma_frequency_eV": 6.14, "highest_plasma_frequency_eV": 6.24, "resistivity_times_mean_free_path_along_best_axis_1e-16_ohm_m2": 9.54, "resistivity_times_mean_free_path_along_worst_axis_1e-16_ohm_m2": 12.3, "spin_polarisation_of_current_percent": 72}, "structure": {"origin_choice": 2, "cell": {"a": 2.839, "c": 11.459}, "sites": [["Fe", "2c", 0.25, 0.25, 0.0632], ["Fe", "2c", 0.25, 0.25, 0.3173], ["Fe", "2c", 0.25, 0.25, 0.8112], ["Co", "2c", 0.25, 0.25, 0.5605]], "relaxed_in": "r²SCAN", "starting_structure": "a calculated one from the Alexandria database"}, "ground_state": {"method": "r²SCAN", "program": "dft", "energy_above_hull_meV_per_atom": 55, "magnetic_order": "ferromagnetic"}, "notes_on_the_results": {"notes": ["The plasma frequency is 6.24 eV in the ab plane and 6.14 along c, with a root mean square of 6.21.", "The resistivity times λ is 9.54 × 10⁻¹⁶ Ω m² in the ab plane and 12.3 along c, with a harmonic mean of 10.3.", "The mean plasma frequency is 5.76 eV for the majority spin and 2.31 eV for the minority spin, which add in squares. In these sums the two spins have 0.13 and 0.30 states per eV and atom, with root-mean-square velocities of 10.6 and 2.79 × 10⁵ m/s. With one relaxation time, the current's spin polarisation is 72%, in favour of the majority spin.", "The remaining notes are on the crystal's structure and ground state.", "Another structure of this formula, one from the Materials Project in space group P4/mmm, lies 50 meV per atom below the crystal."]}, "run_times": {"this_property": ["r²SCAN single point with band energies, 21 runs (8 atoms, 864 k-points, spin-polarised): from 12 s (bands at 90 k-points) to 27 s (bands at 320 k-points) on 16 vCPUs (AMD EPYC), summing to 6.8 min.", "BoltzTraP2, band interpolation and Boltzmann transport, 4 runs (8 atoms, 17 bands): from 40 s (540 irreducible k-points) to 49 s (90 irreducible k-points) on 4 vCPUs (AMD EPYC), summing to 3.0 min.", "BoltzTraP2, band interpolation and Boltzmann transport (8 atoms, 17 bands, 3,570 irreducible k-points): 1.8 min on 32 vCPUs (AMD EPYC).", "Together these used 3.0 vCPU-hours."]}}